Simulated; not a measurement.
{"formula": "Ba11Sb10", "space_group": "Immm", "property": "relaxed structure and formation energy", "method": {"name": "r²SCAN+rVV10", "program": "dft"}, "notes": ["A learned potential took the relaxation's first steps, and DFT finished it. No distortion of lower symmetry was looked for, except any that an order of spins or orbitals brings, so the crystal may be unstable against one.", "The values with spin–orbit coupling rest on a further run, with no atom moved. All the others leave it out.", "The hull is built from a list of measured and predicted phases of these elements, in the same method. Most of those were relaxed by a learned potential and then loosely by DFT, which in a few left the potential's cell as it was.", "A label such as Ba1 counts that element's sites, in the structure's order.", "The formation energy is relative to bcc Ba and rhombohedral Sb."], "caution": "Some of these results are doubtful; see the notes after them.", "values": {"formation_energy_eV_per_atom": -1.262, "energy_above_hull_meV_per_atom": 0, "cohesive_energy_eV_per_atom": 3.76, "band_gap_eV": 0.0, "states_at_fermi_level_per_eV_per_atom": 0.03, "unenhanced_sommerfeld_coefficient_mJ_per_K2_per_mol_of_atoms": 0.06, "density_g_per_cm3": 5.5, "volume_Å3_per_atom": 39.24, "magnetic_order": "none", "formation_energy_with_spin_orbit_eV_per_atom": -1.265, "band_gap_with_spin_orbit_eV": 0.0, "states_at_fermi_level_with_spin_orbit_per_eV_per_atom": 0.03, "dimensions_of_bonding": 3, "is_polar": false, "nearest_neighbours_Å": {"Sb–Sb": 2.77, "Ba–Sb": 3.29}, "neighbours": {"Ba1": "8 Sb (4 at 3.66 and 4 at 3.96 Å) and 8 Ba at 4.27 to 4.65 Å [1 more Sb at 4.65 Å]", "Ba2": "7 Sb at 3.47 to 3.87 Å and 8 Ba at 4.09 to 4.65 Å", "Ba3": "7 Sb at 3.42 to 3.69 Å and 5 Ba at 4.09 to 4.35 Å", "Ba4": "7 Sb at 3.39 to 4.22 Å and 8 Ba at 4.14 to 4.61 Å", "Ba5": "7 Sb (4 at 3.56, 1 at 3.60 and 2 at 3.80 Å) and 6 Ba at 3.89 to 4.40 Å", "Ba6": "7 Sb at 3.29 to 4.23 Å", "Sb1": "1 Sb at 2.89 Å and 8 Ba (2 at 3.45, 4 at 3.51 and 2 at 4.22 Å)", "Sb2": "8 Ba (2 at 3.29, 4 at 3.56 and 2 at 3.87 Å)", "Sb3": "8 Ba (2 at 3.56, 2 at 3.62 and 4 at 3.83 Å) [square antiprism]", "Sb4": "8 Ba at 3.39 to 3.69 Å [triangular dodecahedron]", "Sb5": "1 Sb at 2.77 Å and 7 Ba at 3.62 to 3.86 Å [1 more Sb at 3.45 Å]", "Sb6": "1 Sb at 2.90 Å and 8 Ba at 3.42 to 4.23 Å [1 more Sb at 4.01 Å]"}, "lowest_mixture_of_other_formulas": [{"formula": "Ba5Sb4", "space_group": "Cmce", "share_of_atoms": 0.75, "formation_energy_eV_per_atom": -1.316, "structure_is_from": "the Materials Project"}, {"formula": "Ba3Sb4", "space_group": "Fdd2", "share_of_atoms": 0.25, "formation_energy_eV_per_atom": -1.104, "structure_is_by_analogy": true}], "energy_above_that_mixture_meV_per_atom": 0}, "measured": ["Measured at an unlisted temperature: a = 12.653 Å, b = 13.161 Å and c = 19.472 Å (Zeitschrift für Naturforschung B 59, 7, 2004; COD 7222743). The relaxed volume is 1.6% larger. In the measured cell, the relaxed fractional coordinates put every atom within 0.03 Å of its measured place.", "Measured: volume 38.60 Å³/atom (diffraction)."], "structure": {"cell": {"a": 12.705, "b": 13.221, "c": 19.621}, "sites": [["Ba", "4i", 0, 0, 0.3513], ["Ba", "8l", 0, 0.2523, 0.1863], ["Ba", "8l", 0, 0.3225, 0.3892], ["Ba", "8m", 0.2499, 0, 0.196], ["Ba", "8m", 0.3269, 0, 0.4009], ["Ba", "8n", 0.1745, 0.1642, 0], ["Sb", "4e", 0.3861, 0, 0], ["Sb", "4g", 0, 0.348, 0], ["Sb", "4i", 0, 0, 0.1142], ["Sb", "4j", 0.5, 0, 0.2557], ["Sb", "8n", 0.3908, 0.3696, 0], ["Sb", "16o", 0.2142, 0.2111, 0.3152]], "relaxed_in": "r²SCAN+rVV10", "before_relaxation": {"source": "a measured one from the Crystallography Open Database", "space_group": "Immm", "cell": {"a": 12.653, "b": 13.161, "c": 19.472}, "sites": [["Ba", "4i", 0, 0, 0.3498], ["Ba", "8l", 0, 0.2524, 0.1867], ["Ba", "8l", 0, 0.3232, 0.3904], ["Ba", "8m", 0.2499, 0, 0.1947], ["Ba", "8m", 0.3273, 0, 0.4001], ["Ba", "8n", 0.1754, 0.1656, 0], ["Sb", "4e", 0.3855, 0, 0], ["Sb", "4g", 0, 0.3482, 0], ["Sb", "4i", 0, 0, 0.1153], ["Sb", "4j", 0.5, 0, 0.2542], ["Sb", "8n", 0.3903, 0.3709, 0], ["Sb", "16o", 0.2137, 0.2113, 0.3156]]}}, "notes_on_the_results": {"notes": ["The states at the Fermi level are averaged over about 0.1 eV. Its bands overlap so little that this average may be what gives it most of them, so they and the Sommerfeld coefficient are only rough.", "Another structure of this formula, one built by analogy with a form of Ba₁₁Bi₁₀, in space group I4/mmm, lies 18 meV per atom above the crystal.", "The relaxed crystal is itself among the listed phases, one from the Materials Project, and the Materials Project or the COD lists a sample in its space group.", "No moments survive from a start with parallel spins.", "It has no gap, as the valence and conduction bands overlap, by at least 0.09 eV.", "With spin–orbit coupling it has no gap, as the valence and conduction bands overlap by at least 0.10 eV. Without it there is none, as they overlap by at least 0.09 eV. The two overlaps come from different k-points, so a change in them needn't all be the coupling's.", "Its bands, in r²SCAN+rVV10, touch or overlap only slightly, and that functional can close a real gap."], "on_the_method": {"known_error": "On compounds with a large volume per atom in our tests, it missed measured formation enthalpies by 0.06 eV per atom and volumes by 1.7% on average. Its competing phases and elements may have used any of our builds. Put on one zero, their energies agreed within 0.13 meV per atom in nine of ten, but about one magnetic run in fifty ended in another state."}}, "run_times": {"relaxation_and_ground_state": ["The learned potential PET-MAD, first guess at the structure, which DFT may not use (42 atoms): 14 s on 4 vCPUs (AMD EPYC).", "r²SCAN+rVV10 single point, 3 runs (42 atoms): from 14 s (2×2×2 k-mesh, light settings) to 35 s (8 k-points, spin-polarised) on 16 vCPUs (AMD EPYC), summing to 72 s.", "r²SCAN+rVV10 relaxation, 2 runs (42 atoms, 3×3×3 k-mesh): 21 s (2 steps) and 56 s (8 steps) on 16 vCPUs (AMD EPYC).", "r²SCAN+rVV10 single point with band energies, 2 runs (42 atoms, 16 k-points): 39 s (bands at 18 k-points) and 66 s (bands at 39 k-points) on 16 vCPUs (AMD EPYC).", "r²SCAN+rVV10 single point with density of states (42 atoms, 16 k-points, 128-point k-mesh for the density of states): 53 s on 16 vCPUs (AMD EPYC).", "r²SCAN+rVV10+SOC single point with density of states (42 atoms, 16 k-points, 128-point k-mesh for the density of states): 2.6 min on 16 vCPUs (AMD EPYC).", "r²SCAN+rVV10+SOC single point with band energies (42 atoms, 16 k-points, bands at 10 k-points): 1.8 min on 16 vCPUs (AMD EPYC).", "Together these used 2.6 vCPU-hours."]}}